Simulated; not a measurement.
{"material": "Mg₀.₂₅Zn₀.₇₅O/Mg₀.₁₂₅Zn₀.₈₇₅O on Mg₀.₃₇₅Zn₀.₆₂₅O(0001)", "family": "junctions of wurtzite nitrides and oxides", "design": {"substrate": "Mg0.375Zn0.625O", "face": "0001", "first": "Mg0.25Zn0.75O", "second": "Mg0.125Zn0.875O"}, "junction": "Mg₀.₂₅Zn₀.₇₅O/Mg₀.₁₂₅Zn₀.₈₇₅O on Mg₀.₃₇₅Zn₀.₆₂₅O(0001)", "substrate": "Mg0.375Zn0.625O", "face": "0001", "method": "VASP. Each layer is strained to the substrate's lattice and relaxed in r²SCAN+rVV10. Its band edges are HSE06's, plus the shift that spin–orbit coupling gives the valence edge in r²SCAN. A superlattice of the two, relaxed in r²SCAN, lines them up. An alloy's conduction edge is the centre of its lowest unfolded valley.", "check_against_measurements": {"summary": "Against ten measured wurtzite junctions, all with GaN or ZnO as one side, changes in the barrier for holes were worse than predicting none. That comes from ScAlN on GaN, which missed a second-hand value (Jin et al., 2020, as quoted by Lonergan et al., 2026) by 0.79 eV. Our DFT code gives the same barrier within 0.01, and the cause is unchecked. Scandium was left out of these rules after that was seen. The other nine missed by 0.07 on average, where their measured barriers average only 0.11 and none is over 0.25, so they miss the bar too. Of four barriers for electrons, two came out at about half the measured value, and one at over twice it. Larger barriers are unchecked, and the gaps weren't scored.", "properties": {"barrier for electrons": {"bar": "missed, with only four measured junctions against the six needed, which were 0.18 eV off on barriers that average 0.33", "least_change_taken_as_resolved": "0.35 eV"}, "barrier for holes": {"bar": "missed, with an error in a change of 0.25 eV, or 0.09 without one junction with scandium, where predicting no change has 0.17 and the bar is half of that", "least_change_taken_as_resolved": "0.35 eV"}}, "failed": {"barrier for holes, counting one junction with scandium, which was then left out of the family": "an error in a change of 0.25 eV, against a bar of 0.09 and 0.17 for predicting no change"}}, "limits": "The atoms are at rest and the interfaces abrupt. Each layer is taken as coherent and uniform, whether or not it could be grown so. This method's gaps are mostly too small, by up to about 0.3 eV in cubic III–V compounds, 0.5 in cubic II–VI ones and 0.9 in ZnO, so it can close a narrow gap that is really open. On this polar face the layers' polarisation gives them fields. The barriers are the steps at the interfaces, without those. An alloy's small cell can split its top valence bands without any strain, which lifts its valence edge. The small cell also mixes the valleys, so the conduction edge can lie 0.3 eV above the cell's lowest level, and is then uncertain by about 0.1. The line-up is the mean over two cuts of the alloy's cell, of which the first is shown.", "definition": "A barrier is the step in energy that a carrier meets in passing from the first layer into the second, as the mean of the superlattice's two interfaces. For electrons it is the second layer's conduction edge less the first's, and for holes the first layer's valence edge less the second's.", "barriers_eV": {"HSE06": {"electrons": -0.187, "holes": -0.105}, "HSE06 with spin–orbit coupling": {"electrons": -0.187, "holes": -0.108}}, "alignment_as_calculated": "of type I, with both carriers in the second layer, though its smaller barrier is near enough to zero for the method's error to change the type", "fields_along_0001_in_the_superlattices_layers_MV_per_cm": [0.2, -0.4], "first_layer": {"material": "Mg0.25Zn0.75O", "cell": "one special quasirandom structure of 32 atoms", "unstrained_a_by_Vegards_law_A": 3.23, "mean_strain_in_plane_percent": 0.03, "strain_along_growth_axis_percent": -0.39, "mean_tensile_stress_in_plane_GPa": -0.5, "mean_bond_lengths_A": {"Mg–O": 1.957, "Zn–O": 1.972}, "band_gap_eV": {"HSE06": 3.053, "HSE06 with spin–orbit coupling": 3.037}, "HSE06_valleys_above_conduction_edge_eV": {"Γ": [0.0], "U": [4.53, 4.57, 4.56], "M": [5.14, 5.17, 5.16], "K": [6.24]}, "r2SCAN_splitting_of_top_two_valence_bands_by_strain_and_the_cells_low_symmetry_eV": 0.036, "structure_before_relaxing": {"cell_A": [[6.462, 0.0, 0.0], [-3.231, 5.596, 0.0], [0.0, 0.0, 10.418]], "symbols": ["Mg", "O", "Zn", "O", "Zn", "O", "Zn", "O", "Zn", "O", "Mg", "O", "Zn", "O", "Zn", "O", "Zn", "O", "Zn", "O", "Mg", "O", "Zn", "O", "Zn", "O", "Zn", "O", "Mg", "O", "Zn", "O"], "positions_A": [[0.0, 1.865, 1.302], [0.0, 1.865, 3.256], [1.616, 0.933, 3.907], [1.616, 0.933, 0.651], [0.0, 1.865, 6.511], [0.0, 1.865, 8.465], [1.616, 0.933, 9.116], [1.616, 0.933, 5.86], [-1.616, 4.664, 1.302], [-1.616, 4.664, 3.256], [0.0, 3.731, 3.907], [0.0, 3.731, 0.651], [-1.616, 4.664, 6.511], [-1.616, 4.664, 8.465], [0.0, 3.731, 9.116], [0.0, 3.731, 5.86], [3.231, 1.865, 1.302], [3.231, 1.865, 3.256], [4.846, 0.933, 3.907], [4.846, 0.933, 0.651], [3.231, 1.865, 6.511], [3.231, 1.865, 8.465], [4.846, 0.933, 9.116], [4.846, 0.933, 5.86], [1.616, 4.664, 1.302], [1.616, 4.664, 3.256], [3.231, 3.731, 3.907], [3.231, 3.731, 0.651], [1.616, 4.664, 6.511], [1.616, 4.664, 8.465], [3.231, 3.731, 9.116], [3.231, 3.731, 5.86]]}, "structure_after_relaxing": {"cell_A": [[6.462, 0.0, 0.0], [-3.231, 5.596, 0.0], [0.0, 0.0, 10.38]], "symbols": ["Mg", "O", "Zn", "O", "Zn", "O", "Zn", "O", "Zn", "O", "Mg", "O", "Zn", "O", "Zn", "O", "Zn", "O", "Zn", "O", "Mg", "O", "Zn", "O", "Zn", "O", "Zn", "O", "Mg", "O", "Zn", "O"], "positions_A": [[0.001, 1.862, 1.269], [0.0, 1.882, 3.232], [1.592, 0.932, 3.883], [1.611, 0.938, 0.663], [-0.012, 1.87, 6.477], [-0.001, 1.866, 8.464], [1.628, 0.927, 9.066], [1.614, 0.935, 5.862], [-1.612, 4.672, 1.279], [-1.607, 4.665, 3.259], [-0.003, 3.729, 3.872], [0.004, 3.726, 0.678], [-1.62, 4.651, 6.465], [-1.615, 4.656, 8.449], [0.01, 3.741, 9.079], [0.01, 3.735, 5.837], [3.23, 1.852, 1.294], [3.229, 1.864, 3.276], [4.869, 0.941, 3.884], [4.852, 0.937, 0.667], [3.232, 1.867, 6.453], [3.232, 1.862, 8.421], [4.834, 0.923, 9.072], [4.839, 0.928, 5.862], [1.617, 4.673, 1.29], [1.608, 4.665, 3.272], [3.237, 3.746, 3.878], [3.231, 3.726, 0.671], [1.618, 4.665, 6.461], [1.62, 4.66, 8.428], [3.228, 3.719, 9.075], [3.22, 3.725, 5.858]]}}, "second_layer": {"material": "Mg0.125Zn0.875O", "cell": "one special quasirandom structure of 32 atoms", "unstrained_a_by_Vegards_law_A": 3.229, "mean_strain_in_plane_percent": 0.06, "strain_along_growth_axis_percent": -0.25, "mean_tensile_stress_in_plane_GPa": -0.2, "mean_bond_lengths_A": {"Mg–O": 1.958, "Zn–O": 1.971}, "band_gap_eV": {"HSE06": 2.761, "HSE06 with spin–orbit coupling": 2.743}, "HSE06_valleys_above_conduction_edge_eV": {"Γ": [0.0], "U": [4.67, 4.68, 4.67], "M": [5.25, 5.26, 5.25], "K": [6.55]}, "r2SCAN_splitting_of_top_two_valence_bands_by_strain_and_the_cells_low_symmetry_eV": 0.035, "structure_before_relaxing": {"cell_A": [[6.462, 0.0, 0.0], [-3.231, 5.596, 0.0], [0.0, 0.0, 10.42]], "symbols": ["Mg", "O", "Zn", "O", "Zn", "O", "Zn", "O", "Zn", "O", "Mg", "O", "Zn", "O", "Zn", "O", "Zn", "O", "Zn", "O", "Zn", "O", "Zn", "O", "Zn", "O", "Zn", "O", "Zn", "O", "Zn", "O"], "positions_A": [[0.0, 1.865, 1.303], [0.0, 1.865, 3.256], [1.616, 0.933, 3.908], [1.616, 0.933, 0.651], [0.0, 1.865, 6.513], [0.0, 1.865, 8.466], [1.616, 0.933, 9.118], [1.616, 0.933, 5.861], [-1.616, 4.664, 1.303], [-1.616, 4.664, 3.256], [0.0, 3.731, 3.908], [0.0, 3.731, 0.651], [-1.616, 4.664, 6.513], [-1.616, 4.664, 8.466], [0.0, 3.731, 9.118], [0.0, 3.731, 5.861], [3.231, 1.865, 1.303], [3.231, 1.865, 3.256], [4.846, 0.933, 3.908], [4.846, 0.933, 0.651], [3.231, 1.865, 6.513], [3.231, 1.865, 8.466], [4.846, 0.933, 9.118], [4.846, 0.933, 5.861], [1.616, 4.664, 1.303], [1.616, 4.664, 3.256], [3.231, 3.731, 3.908], [3.231, 3.731, 0.651], [1.616, 4.664, 6.513], [1.616, 4.664, 8.466], [3.231, 3.731, 9.118], [3.231, 3.731, 5.861]]}, "structure_after_relaxing": {"cell_A": [[6.462, 0.0, 0.0], [-3.231, 5.596, 0.0], [0.0, 0.0, 10.398]], "symbols": ["Mg", "O", "Zn", "O", "Zn", "O", "Zn", "O", "Zn", "O", "Mg", "O", "Zn", "O", "Zn", "O", "Zn", "O", "Zn", "O", "Zn", "O", "Zn", "O", "Zn", "O", "Zn", "O", "Zn", "O", "Zn", "O"], "positions_A": [[0.0, 1.862, 1.273], [-0.0, 1.884, 3.238], [1.598, 0.938, 3.885], [1.609, 0.937, 0.663], [0.0, 1.876, 6.501], [0.0, 1.865, 8.479], [1.622, 0.923, 9.086], [1.609, 0.933, 5.864], [-1.615, 4.672, 1.287], [-1.608, 4.665, 3.266], [-0.0, 3.732, 3.878], [-0.0, 3.725, 0.677], [-1.612, 4.66, 6.486], [-1.617, 4.656, 8.462], [-0.0, 3.737, 9.098], [0.0, 3.73, 5.844], [3.231, 1.852, 1.289], [3.231, 1.865, 3.269], [4.864, 0.937, 3.885], [4.853, 0.937, 0.663], [3.231, 1.863, 6.479], [3.231, 1.859, 8.456], [4.84, 0.923, 9.086], [4.853, 0.933, 5.864], [1.615, 4.672, 1.287], [1.608, 4.665, 3.266], [3.231, 3.743, 3.878], [3.231, 3.727, 0.667], [1.612, 4.66, 6.486], [1.616, 4.656, 8.462], [3.231, 3.721, 9.089], [3.231, 3.73, 5.86]]}}, "superlattice_before_relaxing": {"cell_A": [[6.462, 0.0, 0.0], [-3.231, 5.596, 0.0], [0.0, 0.0, 31.167]], "symbols": ["Mg", "O", "Zn", "O", "Zn", "O", "Zn", "O", "Zn", "O", "Mg", "O", "Zn", "O", "Zn", "O", "Zn", "O", "Zn", "O", "Mg", "O", "Zn", "O", "Zn", "O", "Zn", "O", "Mg", "O", "Zn", "O", "Mg", "O", "Zn", "O", "Zn", "O", "Mg", "O", "Zn", "O", "Zn", "O", "Zn", "O", "Zn", "O", "Mg", "O", "Zn", "O", "Zn", "O", "Zn", "O", "Zn", "O", "Mg", "O", "Zn", "O", "Zn", "O", "Zn", "O", "Zn", "O", "Zn", "O", "Zn", "O", "Zn", "O", "Zn", "O", "Zn", "O", "Zn", "O", "Mg", "O", "Zn", "O", "Zn", "O", "Mg", "O", "Zn", "O", "Zn", "O", "Zn", "O", "Zn", "O"], "positions_A": [[0.001, 1.862, 1.269], [0.0, 1.882, 3.232], [1.592, 0.932, 3.883], [1.611, 0.938, 0.663], [-0.012, 1.87, 6.477], [-0.001, 1.866, 8.464], [1.628, 0.927, 9.066], [1.614, 0.935, 5.862], [-1.612, 4.672, 1.279], [-1.607, 4.665, 3.259], [-0.003, 3.729, 3.872], [0.004, 3.726, 0.678], [-1.62, 4.651, 6.465], [-1.615, 4.656, 8.449], [0.01, 3.741, 9.079], [0.01, 3.735, 5.837], [3.23, 1.852, 1.294], [3.229, 1.864, 3.276], [4.869, 0.941, 3.884], [4.852, 0.937, 0.667], [3.232, 1.867, 6.453], [3.232, 1.862, 8.421], [4.834, 0.923, 9.072], [4.839, 0.928, 5.862], [1.617, 4.673, 1.29], [1.608, 4.665, 3.272], [3.237, 3.746, 3.878], [3.231, 3.726, 0.671], [1.618, 4.665, 6.461], [1.62, 4.66, 8.428], [3.228, 3.719, 9.075], [3.22, 3.725, 5.858], [0.001, 1.862, 11.648], [0.0, 1.882, 13.612], [1.592, 0.932, 14.263], [1.611, 0.938, 11.042], [-1.612, 4.672, 11.659], [-1.607, 4.665, 13.638], [-0.003, 3.729, 14.252], [0.004, 3.726, 11.058], [3.23, 1.852, 11.674], [3.229, 1.864, 13.656], [4.869, 0.941, 14.264], [4.852, 0.937, 11.046], [1.617, 4.673, 11.67], [1.608, 4.665, 13.652], [3.237, 3.746, 14.257], [3.231, 3.726, 11.051], [0.0, 1.862, 16.842], [-0.0, 1.884, 18.807], [1.598, 0.938, 19.454], [1.609, 0.937, 16.233], [0.0, 1.876, 22.071], [0.0, 1.865, 24.048], [1.622, 0.923, 24.656], [1.609, 0.933, 21.434], [-1.615, 4.672, 16.857], [-1.608, 4.665, 18.836], [-0.0, 3.732, 19.448], [-0.0, 3.725, 16.247], [-1.612, 4.66, 22.056], [-1.617, 4.656, 24.031], [-0.0, 3.737, 24.667], [0.0, 3.73, 21.413], [3.231, 1.852, 16.858], [3.231, 1.865, 18.839], [4.864, 0.937, 19.454], [4.853, 0.937, 16.233], [3.231, 1.863, 22.048], [3.231, 1.859, 24.026], [4.84, 0.923, 24.656], [4.853, 0.933, 21.434], [1.615, 4.672, 16.856], [1.608, 4.665, 18.836], [3.231, 3.743, 19.448], [3.231, 3.727, 16.237], [1.612, 4.66, 22.056], [1.616, 4.656, 24.031], [3.231, 3.721, 24.658], [3.231, 3.73, 21.429], [0.0, 1.862, 27.24], [-0.0, 1.884, 29.205], [1.598, 0.938, 29.852], [1.609, 0.937, 26.631], [-1.615, 4.672, 27.255], [-1.608, 4.665, 29.234], [-0.0, 3.732, 29.846], [-0.0, 3.725, 26.645], [3.231, 1.852, 27.256], [3.231, 1.865, 29.237], [4.864, 0.937, 29.852], [4.853, 0.937, 26.631], [1.615, 4.672, 27.254], [1.608, 4.665, 29.234], [3.231, 3.743, 29.846], [3.231, 3.727, 26.635]]}, "superlattice_after_relaxing": {"cell_A": [[6.462, 0.0, 0.0], [-3.231, 5.596, 0.0], [0.0, 0.0, 31.167]], "symbols": ["Mg", "O", "Zn", "O", "Zn", "O", "Zn", "O", "Zn", "O", "Mg", "O", "Zn", "O", "Zn", "O", "Zn", "O", "Zn", "O", "Mg", "O", "Zn", "O", "Zn", "O", "Zn", "O", "Mg", "O", "Zn", "O", "Mg", "O", "Zn", "O", "Zn", "O", "Mg", "O", "Zn", "O", "Zn", "O", "Zn", "O", "Zn", "O", "Mg", "O", "Zn", "O", "Zn", "O", "Zn", "O", "Zn", "O", "Mg", "O", "Zn", "O", "Zn", "O", "Zn", "O", "Zn", "O", "Zn", "O", "Zn", "O", "Zn", "O", "Zn", "O", "Zn", "O", "Zn", "O", "Mg", "O", "Zn", "O", "Zn", "O", "Mg", "O", "Zn", "O", "Zn", "O", "Zn", "O", "Zn", "O"], "positions_A": [[-0.003, 1.859, 1.283], [-0.004, 1.885, 3.239], [1.59, 0.931, 3.881], [1.601, 0.936, 0.665], [-0.009, 1.873, 6.471], [0.001, 1.867, 8.457], [1.629, 0.931, 9.065], [1.621, 0.939, 5.86], [-1.609, 4.663, 1.279], [-1.608, 4.661, 3.26], [-0.01, 3.729, 3.877], [-0.002, 3.709, 0.654], [-1.617, 4.653, 6.462], [-1.612, 4.659, 8.445], [0.011, 3.74, 9.078], [0.018, 3.741, 5.836], [3.227, 1.852, 1.284], [3.226, 1.864, 3.268], [4.863, 0.938, 3.883], [4.855, 0.936, 0.666], [3.237, 1.87, 6.451], [3.233, 1.865, 8.415], [4.837, 0.927, 9.07], [4.838, 0.929, 5.861], [1.602, 4.664, 1.286], [1.596, 4.661, 3.27], [3.23, 3.745, 3.876], [3.226, 3.728, 0.667], [1.624, 4.669, 6.463], [1.62, 4.663, 8.424], [3.229, 3.724, 9.07], [3.219, 3.725, 5.858], [0.004, 1.86, 11.661], [0.003, 1.894, 13.626], [1.606, 0.937, 14.259], [1.608, 0.939, 11.043], [-1.608, 4.671, 11.661], [-1.601, 4.665, 13.642], [0.004, 3.744, 14.261], [0.006, 3.718, 11.058], [3.234, 1.854, 11.664], [3.233, 1.87, 13.641], [4.86, 0.939, 14.259], [4.86, 0.939, 11.045], [1.618, 4.672, 11.665], [1.609, 4.666, 13.644], [3.235, 3.745, 14.256], [3.235, 3.729, 11.044], [0.001, 1.859, 16.858], [0.001, 1.887, 18.815], [1.6, 0.936, 19.452], [1.604, 0.935, 16.236], [0.0, 1.875, 22.066], [-0.0, 1.864, 24.046], [1.62, 0.924, 24.66], [1.611, 0.933, 21.433], [-1.603, 4.663, 16.855], [-1.602, 4.662, 18.836], [0.001, 3.733, 19.453], [0.001, 3.708, 16.225], [-1.612, 4.66, 22.055], [-1.615, 4.657, 24.034], [-0.0, 3.734, 24.67], [0.0, 3.731, 21.412], [3.232, 1.852, 16.852], [3.232, 1.865, 18.834], [4.863, 0.936, 19.451], [4.861, 0.936, 16.237], [3.231, 1.863, 22.049], [3.231, 1.859, 24.029], [4.841, 0.924, 24.659], [4.852, 0.933, 21.433], [1.606, 4.663, 16.855], [1.603, 4.662, 18.836], [3.231, 3.743, 19.444], [3.233, 3.729, 16.238], [1.612, 4.66, 22.055], [1.615, 4.657, 24.034], [3.231, 3.723, 24.658], [3.231, 3.73, 21.428], [-0.001, 1.859, 27.257], [-0.002, 1.894, 29.223], [1.603, 0.939, 29.854], [1.603, 0.937, 26.638], [-1.615, 4.669, 27.257], [-1.607, 4.666, 29.239], [-0.001, 3.745, 29.857], [-0.001, 3.716, 26.652], [3.23, 1.853, 27.255], [3.229, 1.87, 29.234], [4.856, 0.939, 29.854], [4.857, 0.938, 26.638], [1.612, 4.67, 27.257], [1.603, 4.666, 29.238], [3.228, 3.744, 29.851], [3.23, 3.728, 26.636]]}, "run_times": ["r²SCAN+rVV10 relaxation of a strained layer in VASP, 2 runs (32 atoms): 2,394 to 2,503 s each on 16 vCPUs (AMD EPYC).", "r²SCAN and HSE06 levels of a strained layer in VASP, 2 runs (32 atoms): 3,766 to 5,758 s each on 16 vCPUs (AMD EPYC).", "r²SCAN levels of a strained layer, without and with spin–orbit coupling, in VASP, 2 runs (32 atoms): 891 to 1,172 s each on 16 vCPUs (AMD EPYC, Intel Xeon).", "r²SCAN relaxation of the superlattice in VASP, 2 runs (96 atoms): 1,391 to 3,114 s each on 60 vCPUs (Intel Xeon)."]}